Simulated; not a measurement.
{"title": "Selective deposition: MoO₂Cl₂ [dichlorodioxomolybdenum] on a layer of the inhibitor SiMe₃(NMe₂) [(dimethylamino)trimethylsilane] on amorphous TiO₂ with 4.1 OH per nm²", "layer": {"each_molecule_binds_by": "SiMe₃(NMe₂) + H* → SiC₃H₉* + C₂H₇N", "molecules_in_the_full_cell": 5, "molecules_per_nm2": 3.4, "note": "The layer is taken as given here, whether or not it would form and last at a process's temperature."}, "notation": "A star marks what is bound to the surface, and an inhibitor's group is written as its formula in square brackets.", "series": [{"series": "Selective deposition: MoO₂Cl₂ [dichlorodioxomolybdenum] on a layer of SiMe₃(NMe₂) [(dimethylamino)trimethylsilane] on each surface", "what_changes": "the surface"}, {"series": "Selective deposition: each precursor on a layer of SiMe₃(NMe₂) [(dimethylamino)trimethylsilane] on amorphous TiO₂ with 4.1 OH per nm²", "what_changes": "the precursor"}, {"series": "Selective deposition: MoO₂Cl₂ [dichlorodioxomolybdenum] on a layer of each inhibitor on amorphous TiO₂ with 4.1 OH per nm²", "what_changes": "the inhibitor"}], "method": {"slab": "The slab is a free film of fixed area, which a learned potential quenched from the melt and r²SCAN+rVV10 relaxed. Its lower part is held, and its back is bare. r²SCAN+rVV10 chose the places of three split water molecules on top, and found none of the potential's annealed forms lower. Learned potentials proposed the layer's packing. For this record DFT relaxed all but the 47 held atoms of the slab's 177 (Ti₃₆Si₅C₁₅H₄₆O₇₅), in a periodic cell of 13.00 by 13.00 Å at 120° (1.46 nm²) that is 30 Å high. Those atoms and that height are the full layer's.", "dft": "Plane-wave PAW DFT, with a cutoff of 540 eV (around which the plane waves fade out), the Γ point alone, Gaussian smearing of 0.01 eV and a dipole correction. Each gas is one molecule in a box, at the same cutoff. Structures were converged on r²SCAN+rVV10's own forces, to 0.05 eV/Å, or at worst 0.1, unless a doubt says otherwise, by our optimiser, in which a learned potential only chooses the next point. Each energy is then a single point with a search for lower electronic states, magnetic ones included. The values in HSE06-D3(BJ), optB88-vdW, rev-vdW-DF2 and ωB97M-V are such single points on r²SCAN+rVV10's structures, and not those methods' own minima or saddles.", "search": "The structures were proposed by the potential PET-MAD (PET-MAD-S 1.6, learned from r²SCAN without spin), with D3(BJ) added. For binding, the whole precursor was dropped on the layer from up to 32 starts, and the lowest were briefly annealed with the layer. A reaction's own start counts as bound too, unless the potential's way in to it has a hump that would hinder it. A lower start behind such a hump is noted, or listed as a reaction if it binds by over 1.8 eV. Each search's energies count from the lowest, in DFT, of a few forms of the layer alone, among them any lower one that it had itself made. These reactions were searched, unless a note says otherwise: the sort that is fastest on the clean face and up to two others, at the roomiest places that the layer leaves, and the likeliest of a few sorts of attack on the inhibitor. For each, the precursor was lowered into the layer from up to 32 starts, held with its bonds half made, and annealed. The lowest structures were climbed to saddles, or scanned along those bonds. Where the top was low, the precursor was also drawn back out by stages, to look for a higher point on its way in. DFT then converged the best path's top and its products, but didn't follow the path between them. A saddle has a negative curvature in DFT along the reacting bonds, and may have soft unstable motions besides. Where none was reached, the top is a structure that springs held, without the springs' energy, which can lie above or below the true saddle. Where the way in has a top too, the values are for the one whose free energy at 500 K is estimated to be higher, and each rate takes whichever is higher by its own method and temperature. A second learned potential also annealed some of the best structures, and its structure is used where DFT found that clearly lower. A lower pose or path, or another reaction altogether, may exist.", "states": "All of these are r²SCAN+rVV10's, unless a key names another method. An atom's number is its place in the cell, and a bonded neighbour is any atom within about 1.3 times the sum of the covalent radii, which at a saddle can be a mere contact. Energies count from the surface before the step, with any arriving gas far away. A slab's gap and edges are those of the whole thin slab at its k-points, surface states and underside included, so they aren't the material's own. The dipole is the whole cell's, and is positive where its positive end is on top. The room above a site is the mean distance to the inhibitors' nearest heavy atom from points 1.5, 3 and 4.5 Å above it, each counted up to 6 Å. Positions are those of the precursor and the atoms that hold it, with the vacuum along +z.", "rates": "Rates are by transition-state theory, from each named method's energies on r²SCAN+rVV10's structures, with a value for each temperature. The spread is the range of the methods' logarithms. rev-vdW-DF2 and optB88-vdW are close kin, so their agreement shows little. Gases are ideal, with their translation, rigid rotation, symmetry number and spin. Calculated vibrations are r²SCAN+rVV10's harmonic ones, of the whole molecule and of the surface's light atoms that it engages. A small imaginary one counts as real, and any under 50 cm⁻¹ is raised to that. Vibrations from the clean face are r²SCAN+rVV10's harmonic ones for the same sort of state without the inhibitor, so they leave out any entropy that crowding takes. Estimated vibrations come from a rule of ours, which turns a gas's rigid motions into soft vibrations and is fitted to calculated ones, so their prefactors are only typical ones. On 919 calculated states, most of them outside that fit, it misses the free energy's thermal part by 12% on average (about 13-fold in a rate at 280 °C), and by far more with bulky ligands, so it's shifted to match a like calculated state where there is one. Every site is taken to cover 0.2 nm², to match the calculated one, to ignore its neighbours and to trap each molecule that strikes it while it's empty. Desorption follows from that by detailed balance. “At once” marks a constant over kT/h, about 10¹³ s⁻¹, where this theory fails and no spread is given. A reaction's rate is how fast an unreacted site is converted for good, if that were its only reaction. A product can fall back until its by-product leaves, or until a further step uses it up, which is assumed to take a second. Only the time that a site spends unreacted is counted, so a rate can exceed that step's. The rate includes the wait for a molecule, so it can't exceed the collisions, and methods that all reach that limit may still differ on the barrier. Tunnelling, other conformers and a weakly bound molecule's free gliding are left out, so the spread isn't the whole error. These are single steps on an ideal face, and not rates of growth."}, "known_errors": ["This method's transition states missed our check against measurements: r²SCAN+rVV10 put 18 of 19, mostly of small molecules on silicon and metals, lower against the gas than experiments do, and was off by 0.38 eV on average (76% of their mean size, or 3.7 decades in a rate at 250 °C), and rev-vdW-DF2 by 0.30 eV (59%). A second check judged r²SCAN+rVV10's mean errors by pass marks that we fixed beforehand. Its measurements are mostly of small molecules, and its desorptions mostly of weakly bound ones, near 200 K. The 55 free-energy barriers to desorption from metals were 22% off, mostly too high, which passes, but is no better than guessing one value for all (rev-vdW-DF2 was 30% off, mostly too low, and misses). Without Au and Ag r²SCAN+rVV10's error is 32%, which would miss. The 31 on bare oxides and graphite were 18% off, which passes (rev-vdW-DF2 was 29% off, and misses). The 20 prefactors of desorption were 1.5 decades off, mostly too high, which only just passes, but is no better than guessing one value for all. The 16 free-energy barriers to a first reaction on metals were 26% off, mostly too low, which misses (rev-vdW-DF2 was 26% off, mostly too low, and misses). The 14 free-energy barriers to a layer's decomposition on metals were 51% off, mostly too high, which misses, and is no better than guessing one value for all (rev-vdW-DF2 was 50% off, and misses). The worst was four times too high, in a perfect layer that left its fragments no free site, and 3 more layers gave no value. The 10 chances that a precursor reacts at a collision were 4.2 decades off, too high in 8, which misses, and is no better than guessing one value for all (rev-vdW-DF2 was 4.0 decades off, too high in 8, and misses). About half of those references are our estimates from the dose that saturates a face, whereas the calculation is for its best site. The 12 chances that H₂ or CH₄ reacts at a collision with a metal were 1.6 decades off, too high in 12, which passes (rev-vdW-DF2 was 1.0 decades off, too high in 10, and passes). The 43 full layers' densities were 27% off, which misses. On metals the outcome was right for 42 of 43 molecules that react on heating, and 18 of 27 that leave whole, which misses. Another 5 of its slowest cases hadn't ended. No rate was checked for a precursor of Mo, Ru or Hf, on a native oxide, or for any precursor on a layer.", "The layer is one packing in a small periodic cell, on an ideal slab, and a missing molecule repeats in every cell. A real layer has a range of gaps, and boundaries and dirt, and can spread aside to make room. A co-reactant can also change it, as by hydrolysing a silane's remaining ligands. So these numbers don't say whether a real film grows. No barrier in a layer has been checked against a measurement.", "Forty cases on layers were searched again, from another seed and with twice the effort. In r²SCAN+rVV10, 76 bound states moved by 0.06 eV on average (5% of the binding), and three were lower by 0.2 to 0.9 eV. 126 reactions' tops moved by 0.15 eV (13% of their mean distance from the gas's level): 12 were lower by 0.2 to 1.3 eV, and 14 higher by 0.2 to 1.0. So the fastest rate at 250 °C moved over a hundredfold on 17 of 75 faces. Both searches share their potentials and their rules for sites, and can miss the same path.", "Outside the rates, energies are electronic ones, extrapolated to no smearing, with no zero-point, thermal or entropy terms and no spin–orbit coupling. They hold for this slab and coverage, and the slab's size wasn't varied for this case.", "These are calculated steps on ideal slabs, and no forecast of whether or where a film grows, even where the methods agree. A rule that we built on such steps called 22 of 50 published cases of selective deposition rightly (44%), where always saying “no selectivity” gets 25."], "on_the_full_layer": {"the_layer_alone": {"room_above_the_roomiest_site_Å": 2.7, "gap_eV": {"r²SCAN+rVV10": 3.03, "HSE06-D3(BJ)": 4.16}, "band_edges_from_the_vacuum_eV": {"r²SCAN+rVV10": {"highest_filled": -6.63, "lowest_empty": -3.6}, "HSE06-D3(BJ)": {"highest_filled": -7.3, "lowest_empty": -3.14}}, "dipole_e_Å": 1.07}, "binding": {"value": {"quantity": "adsorption energy of the whole precursor, which is negative where it binds", "eV": {"r²SCAN+rVV10": -0.46, "HSE06-D3(BJ)": -0.62, "optB88-vdW": -0.61, "rev-vdW-DF2": -0.41, "ωB97M-V": -0.48}, "agreement": "The slab's 5 methods with dispersion agree on the sign, and span 0.21 eV, or 46% of r²SCAN+rVV10's value."}, "held_by": "no bond or hydrogen bond, going by distances", "shortest_distances_Å": {"its O to an inhibitor's H": 2.55}, "height_of_its_Mo_above_the_undisturbed_layer's_highest_heavy_atom_Å": 0.1, "bader_charge_of_the_bound_molecule_e": -0.02}, "reactions": [{"sort": "an attack across the Si–O bond that anchors the inhibitor", "equation": "O–[C₃H₉Si]* + MoO₂Cl₂ → O–MoOCl₂(O[C₃H₉Si])*", "outcome": "DFT converged a saddle, which in the learned potential leads from the whole precursor to the products. On the way in between the inhibitors, the potential found no hump that lay above both its own top of the reaction and a level 1.1 eV under the gas.", "values": [{"quantity": "energy of the saddle, from the layer and the gas apart", "eV": {"r²SCAN+rVV10": 0.72, "HSE06-D3(BJ)": 0.72, "optB88-vdW": 0.68, "rev-vdW-DF2": 0.9, "ωB97M-V": 0.81}, "agreement": "The slab's 5 methods with dispersion agree on the sign, and span 0.22 eV, or 31% of r²SCAN+rVV10's value."}, {"quantity": "barrier, from the bound precursor to the saddle", "eV": {"r²SCAN+rVV10": 1.19, "HSE06-D3(BJ)": 1.34, "optB88-vdW": 1.29, "rev-vdW-DF2": 1.31, "ωB97M-V": 1.3}, "agreement": "The slab's 5 methods with dispersion span 0.15 eV, or 13% of r²SCAN+rVV10's value."}, {"quantity": "reaction energy with all the products on the surface, from the layer and the gas apart", "eV": {"r²SCAN+rVV10": -0.63, "HSE06-D3(BJ)": -0.64, "optB88-vdW": -0.61, "rev-vdW-DF2": -0.4, "ωB97M-V": -0.52}, "agreement": "The slab's 5 methods with dispersion agree on the sign, and span 0.24 eV, or 38% of r²SCAN+rVV10's value."}], "states": [{"state": "the reaction's top", "energy_eV": 0.72, "lengths_Å": {"Si126–O179": 1.86, "Mo178–O109": 2.1, "Si126–O109": 2.05}, "height_of_its_Mo_above_the_undisturbed_layer's_highest_heavy_atom_Å": -1.2, "bonded_neighbours_Å": {"O109": "Ti67 1.89, Si126 2.05, Mo178 2.10", "Si126": "O179 1.86, O109 2.05, C135 1.86, C131 1.89, C127 1.91", "Mo178": "O180 1.67, O179 1.78, O109 2.10, Cl182 2.27, Cl181 2.30", "O179": "Mo178 1.78, Si126 1.86"}, "bader_charges_e": {"O109": -1.28, "Si126": 3.0, "Mo178": 2.56, "O179": -1.09}, "gap_eV": {"r²SCAN+rVV10": 1.87, "HSE06-D3(BJ)": 2.74}, "dipole_e_Å": 0.77}, {"state": "the products on the surface", "energy_eV": -0.63, "lengths_Å": {"Si126–O179": 1.69, "Mo178–O109": 1.86, "Si126–O109": 3.75}, "height_of_its_Mo_above_the_undisturbed_layer's_highest_heavy_atom_Å": -1.2, "bonded_neighbours_Å": {"O109": "Ti67 1.84, Mo178 1.86", "Si126": "O179 1.69, C131 1.85, C135 1.86, C127 1.88", "Mo178": "O180 1.66, O179 1.85, O109 1.86, Cl182 2.33, Cl181 2.36", "O179": "Si126 1.69, Mo178 1.85"}, "bader_charges_e": {"O109": -1.08, "Si126": 3.03, "Mo178": 2.64, "O179": -1.29}, "gap_eV": {"r²SCAN+rVV10": 2.15, "HSE06-D3(BJ)": 3.08}, "dipole_e_Å": 0.68}], "positions_Å": {"the reaction's top": "Ti67 5.16 7.54 16.38; O109 5.11 6.84 18.14; Si126 3.38 6.57 19.20; C127 2.42 6.44 17.55; C131 2.39 5.30 20.20; C135 3.13 8.30 19.84; Mo178 6.45 6.59 19.74; O179 4.83 6.12 20.29; O180 6.68 8.14 20.30; Cl181 7.97 6.37 18.02; Cl182 7.64 5.32 21.19"}}], "not_searched": ["The layer leaves no site for exchange of its Cl with the face's O–H.", "The clean face's reaction O–H* + MoO₂Cl₂ → O–MoOCl₂(OH)* wasn't searched here.", "The clean face's reaction MoO₂Cl₂ → MoO₂Cl* + Cl* wasn't searched here."], "rates": {"celsius": [250, 400, 550], "gas_pressure_Pa": 10, "log10_collisions_with_a_site_per_second": [4.2, 4.2, 4.1], "the_whole_molecule": {"vibrations": "estimated", "entropy_of_adsorption_J_per_mol_K_at_400_C_and_1_bar": -163, "desorption": {"log10_rate_constant_per_second": {"r²SCAN+rVV10": ["at once", "at once", "at once"], "rev-vdW-DF2": ["at once", "at once", "at once"], "optB88-vdW": [11.9, 13.0, "at once"], "HSE06-D3(BJ)": [11.9, 12.9, "at once"], "ωB97M-V": ["at once", "at once", "at once"]}}, "log10_share_of_sites_taken_if_it_did_not_react": {"r²SCAN+rVV10": [-9.1, -9.9, -10.4], "rev-vdW-DF2": [-9.6, -10.3, -10.7], "optB88-vdW": [-7.7, -8.8, -9.5], "HSE06-D3(BJ)": [-7.6, -8.7, -9.4], "ωB97M-V": [-8.9, -9.7, -10.2], "spread": [2.0, 1.6, 1.3]}}, "reactions": [{"equation": "O–[C₃H₉Si]* + MoO₂Cl₂ → O–MoOCl₂(O[C₃H₉Si])*, where the inhibitor's group is in square brackets", "note": "By r²SCAN+rVV10 at 400 °C its product mostly falls back, so its rate rests on the assumed further step, and would be higher if that is quicker.", "vibrations": "calculated and estimated", "over_its_transition_state_from_the_bound_molecule": {"log10_prefactor_per_second_at_400_C": 11.7, "arrhenius_activation_energy_eV_at_400_C": {"r²SCAN+rVV10": 1.17, "rev-vdW-DF2": 1.3, "optB88-vdW": 1.27, "HSE06-D3(BJ)": 1.32, "ωB97M-V": 1.28}, "log10_rate_constant_per_second": {"r²SCAN+rVV10": [0.4, 2.9, 4.5], "rev-vdW-DF2": [-0.8, 2.0, 3.8], "optB88-vdW": [-0.5, 2.2, 3.9], "HSE06-D3(BJ)": [-1.1, 1.8, 3.6], "ωB97M-V": [-0.6, 2.1, 3.9], "spread": [1.5, 1.1, 0.9]}}, "log10_reverse_rate_constant_per_second": {"r²SCAN+rVV10": [-0.3, 2.7, 4.6], "rev-vdW-DF2": [0.1, 3.0, 4.9], "optB88-vdW": [0.3, 3.1, 5.0], "HSE06-D3(BJ)": [-0.5, 2.5, 4.5], "ωB97M-V": [-0.2, 2.8, 4.7], "spread": [0.8, 0.6, 0.5]}, "log10_rate_of_first_reaching_its_product_per_site_per_second": {"r²SCAN+rVV10": [-8.7, -7.0, -5.8], "rev-vdW-DF2": [-10.4, -8.3, -6.9], "optB88-vdW": [-8.2, -6.6, -5.5], "HSE06-D3(BJ)": [-8.7, -7.0, -5.8], "ωB97M-V": [-9.5, -7.6, -6.4], "spread": [2.2, 1.7, 1.4]}, "log10_rate_per_site_per_second": {"r²SCAN+rVV10": [-8.9, -9.6, -10.4], "rev-vdW-DF2": [-10.8, -11.3, -11.8], "optB88-vdW": [-8.7, -9.8, -10.5], "HSE06-D3(BJ)": [-8.8, -9.5, -10.3], "ωB97M-V": [-9.8, -10.4, -11.1], "spread": [2.1, 1.8, 1.5]}}]}}, "on_the_layer_with_one_molecule_missing": {"the_layer_alone": {"room_above_the_roomiest_site_Å": 4.1, "gap_eV": {"r²SCAN+rVV10": 3.03, "HSE06-D3(BJ)": 4.17}, "band_edges_from_the_vacuum_eV": {"r²SCAN+rVV10": {"highest_filled": -6.65, "lowest_empty": -3.61}, "HSE06-D3(BJ)": {"highest_filled": -7.33, "lowest_empty": -3.15}}, "dipole_e_Å": 1.05}, "binding": {"value": {"quantity": "adsorption energy of the whole precursor, which is negative where it binds", "eV": {"r²SCAN+rVV10": -0.84, "HSE06-D3(BJ)": -0.96, "optB88-vdW": -0.84, "rev-vdW-DF2": -0.65, "ωB97M-V": -0.91}, "agreement": "The slab's 5 methods with dispersion agree on the sign, and span 0.31 eV, or 37% of r²SCAN+rVV10's value."}, "held_by": "bonding of its Mo to the face's O and bonding of its Cl to the face's Ti", "shortest_distances_Å": {"its Cl to the face's Ti": 2.67, "its Mo to the face's O": 2.13}, "height_of_its_Mo_above_the_undisturbed_layer's_highest_heavy_atom_Å": -1.1, "bader_charge_of_the_bound_molecule_e": -0.08}, "reactions": [{"sort": "exchange of its Cl with the face's O–H", "equation": "O–H* + MoO₂Cl₂ → O–MoO₂Cl* + HCl", "outcome": "DFT converged a saddle, which in the learned potential leads from the whole precursor to the products. On the way in between the inhibitors, the potential found no hump that lay above both its own top of the reaction and a level 1.1 eV under the gas.", "values": [{"quantity": "energy of the saddle, from the layer and the gas apart", "eV": {"r²SCAN+rVV10": -0.31, "HSE06-D3(BJ)": -0.29, "optB88-vdW": -0.18, "rev-vdW-DF2": 0.02, "ωB97M-V": -0.12}, "agreement": "The slab's 5 methods with dispersion lie on both sides of zero, and span 0.33 eV, or 106% of r²SCAN+rVV10's value."}, {"quantity": "barrier, from the bound precursor to the saddle", "eV": {"r²SCAN+rVV10": 0.53, "HSE06-D3(BJ)": 0.67, "optB88-vdW": 0.66, "rev-vdW-DF2": 0.67, "ωB97M-V": 0.78}, "agreement": "The slab's 5 methods with dispersion span 0.25 eV, or 47% of r²SCAN+rVV10's value."}, {"quantity": "that top less the same reaction's on the clean face, each from its own reactants apart, in its own cell and at its own best site, which needn't be the same one", "eV": {"r²SCAN+rVV10": 0.56, "HSE06-D3(BJ)": 0.77, "optB88-vdW": 0.6, "rev-vdW-DF2": 0.64, "ωB97M-V": 0.66}, "agreement": "The slab's 5 methods with dispersion agree on the sign, and span 0.21 eV, or 37% of r²SCAN+rVV10's value."}, {"quantity": "reaction energy with all the products on the surface, from the layer and the gas apart", "eV": {"r²SCAN+rVV10": -0.65, "HSE06-D3(BJ)": -0.73, "optB88-vdW": -0.59, "rev-vdW-DF2": -0.37, "ωB97M-V": -0.61}, "agreement": "The slab's 5 methods with dispersion agree on the sign, and span 0.36 eV, or 55% of r²SCAN+rVV10's value."}, {"quantity": "reaction energy with its last product in the gas, from the layer and the gas apart", "eV": {"r²SCAN+rVV10": -0.44, "HSE06-D3(BJ)": -0.51, "optB88-vdW": -0.34, "rev-vdW-DF2": -0.19, "ωB97M-V": -0.41}, "agreement": "The slab's 5 methods with dispersion agree on the sign, and span 0.32 eV, or 73% of r²SCAN+rVV10's value."}], "states": [{"state": "the reaction's top", "energy_eV": -0.31, "lengths_Å": {"H110–Cl170": 1.55, "Mo166–O38": 2.46, "O109–H110": 1.21, "Mo166–Cl170": 2.93}, "height_of_its_Mo_above_the_undisturbed_layer's_highest_heavy_atom_Å": -3.0, "other_changes_among_the_surface's_own_bonds": "O5–Ti67 formed", "bonded_neighbours_Å": {"O38": "Ti28 1.83, Ti67 1.87, Mo166 2.46", "O109": "H110 1.21, Mo166 1.95, Ti67 1.99", "H110": "O109 1.21, Cl170 1.55", "Mo166": "O168 1.67, O167 1.73, O109 1.95, O38 2.46, Cl169 2.28, Cl170 2.93", "Cl170": "H110 1.55, Mo166 2.93"}, "bader_charges_e": {"O38": -1.21, "O109": -1.15, "H110": 0.53, "Mo166": 2.6, "Cl170": -0.61}, "gap_eV": {"r²SCAN+rVV10": 2.69, "HSE06-D3(BJ)": 3.78}, "dipole_e_Å": 0.45}, {"state": "the products on the surface", "energy_eV": -0.65, "lengths_Å": {"H110–Cl170": 1.29, "Mo166–O38": 2.43, "O109–H110": 2.01, "Mo166–Cl170": 3.95}, "height_of_its_Mo_above_the_undisturbed_layer's_highest_heavy_atom_Å": -3.1, "other_changes_among_the_surface's_own_bonds": "O5–Ti67 formed", "bonded_neighbours_Å": {"O38": "Ti28 1.82, Ti67 1.87, Mo166 2.43", "O109": "Mo166 1.86, Ti67 1.94", "H110": "Cl170 1.29", "Mo166": "O168 1.68, O167 1.74, O109 1.86, O38 2.43, Cl169 2.28", "Cl170": "H110 1.29"}, "bader_charges_e": {"O38": -1.2, "O109": -1.08, "H110": 0.34, "Mo166": 2.61, "Cl170": -0.35}, "gap_eV": {"r²SCAN+rVV10": 2.83, "HSE06-D3(BJ)": 3.9}, "dipole_e_Å": 0.59}, {"state": "the surface without what leaves", "energy_eV": -0.44, "lengths_Å": {"Mo166–O38": 2.47}, "height_of_its_Mo_above_the_undisturbed_layer's_highest_heavy_atom_Å": -3.1, "other_changes_among_the_surface's_own_bonds": "O5–Ti67 formed", "bonded_neighbours_Å": {"O38": "Ti28 1.82, Ti67 1.87, Mo166 2.47", "O109": "Mo166 1.83, Ti67 1.93", "Mo166": "O168 1.68, O167 1.74, O109 1.83, O38 2.47, Cl169 2.28"}, "bader_charges_e": {"O38": -1.2, "O109": -1.05, "Mo166": 2.61}, "gap_eV": {"r²SCAN+rVV10": 2.87, "HSE06-D3(BJ)": 3.94}, "dipole_e_Å": 0.78}], "positions_Å": {"the reaction's top": "Ti28 2.52 10.30 15.51; O38 3.57 9.02 16.30; Ti67 4.83 7.77 15.72; Ti100 -0.41 8.31 15.38; O109 4.22 6.86 17.38; H110 4.68 7.13 18.46; Mo166 2.46 7.52 17.90; O167 1.29 7.33 16.64; O168 1.99 6.36 19.01; Cl169 1.78 9.50 18.79; Cl170 4.62 7.77 19.87"}}, {"sort": "an attack across the Si–O bond that anchors the inhibitor", "equation": "O–[C₃H₉Si]* + MoO₂Cl₂ → O–MoOCl₂(O[C₃H₉Si])*", "outcome": "DFT converged a saddle, which in the learned potential leads from the whole precursor to the products. On the way in between the inhibitors, the potential found no hump that lay above both its own top of the reaction and a level 1.1 eV under the gas.", "values": [{"quantity": "energy of the saddle, from the layer and the gas apart", "eV": {"r²SCAN+rVV10": 0.71, "HSE06-D3(BJ)": 0.71, "optB88-vdW": 0.68, "rev-vdW-DF2": 0.88, "ωB97M-V": 0.92}, "agreement": "The slab's 5 methods with dispersion agree on the sign, and span 0.24 eV, or 34% of r²SCAN+rVV10's value."}, {"quantity": "barrier, from the bound precursor to the saddle", "eV": {"r²SCAN+rVV10": 1.55, "HSE06-D3(BJ)": 1.67, "optB88-vdW": 1.53, "rev-vdW-DF2": 1.53, "ωB97M-V": 1.82}, "agreement": "The slab's 5 methods with dispersion span 0.29 eV, or 19% of r²SCAN+rVV10's value."}, {"quantity": "reaction energy with all the products on the surface, from the layer and the gas apart", "eV": {"r²SCAN+rVV10": -0.9, "HSE06-D3(BJ)": -0.96, "optB88-vdW": -0.83, "rev-vdW-DF2": -0.59, "ωB97M-V": -0.83}, "agreement": "The slab's 5 methods with dispersion agree on the sign, and span 0.37 eV, or 41% of r²SCAN+rVV10's value."}], "states": [{"state": "the reaction's top", "energy_eV": 0.71, "lengths_Å": {"Si127–O167": 2.04, "Mo166–O112": 1.97, "Si127–O112": 2.01}, "height_of_its_Mo_above_the_undisturbed_layer's_highest_heavy_atom_Å": -2.9, "bonded_neighbours_Å": {"O112": "Mo166 1.97, Ti100 1.99, Si127 2.01", "Si127": "C128 1.87, C132 1.88, C136 1.89, O112 2.01, O167 2.04", "Mo166": "O168 1.70, O167 1.75, O112 1.97, Cl169 2.32, Cl170 2.35", "O167": "Mo166 1.75, Si127 2.04"}, "bader_charges_e": {"O112": -1.26, "Si127": 2.97, "Mo166": 2.59, "O167": -1.01}, "gap_eV": {"r²SCAN+rVV10": 1.89, "HSE06-D3(BJ)": 2.75}, "dipole_e_Å": 0.72}, {"state": "the products on the surface", "energy_eV": -0.9, "lengths_Å": {"Si127–O167": 1.69, "Mo166–O112": 1.8, "Si127–O112": 4.13}, "height_of_its_Mo_above_the_undisturbed_layer's_highest_heavy_atom_Å": -2.6, "bonded_neighbours_Å": {"O112": "Mo166 1.80, Ti100 1.97", "Si127": "O167 1.69, C128 1.85, C132 1.86, C136 1.86", "Mo166": "O168 1.67, O112 1.80, O167 1.95, Cl169 2.33, Cl170 2.34", "O167": "Si127 1.69, Mo166 1.95, Ti100 2.37"}, "bader_charges_e": {"O112": -0.99, "Si127": 3.03, "Mo166": 2.61, "O167": -1.39}, "gap_eV": {"r²SCAN+rVV10": 2.3, "HSE06-D3(BJ)": 3.23}, "dipole_e_Å": 0.62}]}], "not_searched": ["The clean face's reaction O–H* + MoO₂Cl₂ → O–MoOCl₂(OH)* wasn't searched here.", "The clean face's reaction MoO₂Cl₂ → MoO₂Cl* + Cl* wasn't searched here."], "rates": {"celsius": [250, 400, 550], "gas_pressure_Pa": 10, "log10_collisions_with_a_site_per_second": [4.2, 4.2, 4.1], "the_whole_molecule": {"vibrations": "estimated", "entropy_of_adsorption_J_per_mol_K_at_400_C_and_1_bar": -205, "desorption": {"log10_prefactor_per_second_at_400_C": 18.6, "arrhenius_activation_energy_eV_at_400_C": {"r²SCAN+rVV10": 0.84, "optB88-vdW": 0.83, "HSE06-D3(BJ)": 0.95, "ωB97M-V": 0.9}, "log10_rate_constant_per_second": {"r²SCAN+rVV10": [10.6, 12.4, "at once"], "rev-vdW-DF2": [12.4, "at once", "at once"], "optB88-vdW": [10.6, 12.4, "at once"], "HSE06-D3(BJ)": [9.5, 11.5, 12.8], "ωB97M-V": [10.0, 11.9, 13.1], "spread": [2.9, null, null]}}, "log10_share_of_sites_taken_if_it_did_not_react": {"r²SCAN+rVV10": [-6.4, -8.2, -9.4], "rev-vdW-DF2": [-8.2, -9.7, -10.6], "optB88-vdW": [-6.4, -8.3, -9.4], "HSE06-D3(BJ)": [-5.3, -7.4, -8.7], "ωB97M-V": [-5.8, -7.8, -9.0], "spread": [2.9, 2.3, 1.9]}}, "reactions": [{"equation": "O–H* + MoO₂Cl₂ → O–MoO₂Cl* + HCl", "vibrations": "calculated and from the clean face and estimated", "over_its_transition_state_from_the_bound_molecule": {"log10_prefactor_per_second_at_400_C": 13.2, "arrhenius_activation_energy_eV_at_400_C": {"r²SCAN+rVV10": 0.54, "rev-vdW-DF2": 0.68, "optB88-vdW": 0.67, "HSE06-D3(BJ)": 0.67, "ωB97M-V": 0.79}, "log10_rate_constant_per_second": {"r²SCAN+rVV10": [8.1, 9.2, 9.9], "rev-vdW-DF2": [6.7, 8.2, 9.1], "optB88-vdW": [6.8, 8.2, 9.1], "HSE06-D3(BJ)": [6.8, 8.2, 9.1], "ωB97M-V": [5.7, 7.3, 8.4], "spread": [2.4, 1.9, 1.5]}}, "log10_reverse_rate_constant_per_second": {"r²SCAN+rVV10": [8.9, 9.5, 9.8], "rev-vdW-DF2": [8.4, 9.1, 9.5], "optB88-vdW": [8.2, 8.9, 9.4], "HSE06-D3(BJ)": [7.9, 8.7, 9.2], "ωB97M-V": [7.5, 8.4, 8.9], "spread": [1.4, 1.1, 0.9]}, "desorption_of_its_by_product": "at once", "log10_chance_that_a_colliding_molecule_reacts_before_it_leaves": {"r²SCAN+rVV10": [-2.5, -3.2, -3.6], "rev-vdW-DF2": [-5.7, -5.7, -5.6], "optB88-vdW": [-3.8, -4.2, -4.4], "HSE06-D3(BJ)": [-2.7, -3.3, -3.7], "ωB97M-V": [-4.3, -4.6, -4.7], "spread": [3.2, 2.5, 2.0]}, "log10_rate_per_site_per_second_if_it_were_the_only_reaction": {"r²SCAN+rVV10": [1.7, 1.0, 0.5], "rev-vdW-DF2": [-1.5, -1.5, -1.5], "optB88-vdW": [0.4, 0.0, -0.3], "HSE06-D3(BJ)": [1.5, 0.8, 0.4], "ωB97M-V": [-0.1, -0.4, -0.6], "spread": [3.2, 2.5, 2.0]}}, {"equation": "O–[C₃H₉Si]* + MoO₂Cl₂ → O–MoOCl₂(O[C₃H₉Si])*, where the inhibitor's group is in square brackets", "note": "By r²SCAN+rVV10 at 400 °C its product mostly falls back, so its rate rests on the assumed further step, and would be higher if that is quicker.", "vibrations": "estimated", "over_its_transition_state_from_the_bound_molecule": {"log10_prefactor_per_second_at_400_C": 13.2, "log10_rate_constant_per_second": {"r²SCAN+rVV10": [-2.3, 1.1, 3.4], "rev-vdW-DF2": [-2.1, 1.3, 3.5], "optB88-vdW": [-2.0, 1.4, 3.5], "HSE06-D3(BJ)": [-3.4, 0.3, 2.7], "ωB97M-V": [-4.9, -0.9, 1.7], "spread": [2.9, 2.3, 1.8]}}, "log10_rate_per_site_per_second_if_it_were_the_only_reaction": {"r²SCAN+rVV10": [-8.7, -7.9, -9.0], "rev-vdW-DF2": [-10.3, -10.1, -10.9], "optB88-vdW": [-8.4, -8.4, -9.5], "HSE06-D3(BJ)": [-8.7, -7.6, -8.7], "ωB97M-V": [-10.7, -8.8, -9.5], "spread": [2.3, 2.5, 2.2]}}]}}, "notes_on_the_results": {"doubts": ["This is one patch of 1.5 nm² of one glass, whose sites differ from each other and from other patches'. It has a hollow about 5 Å deep. In r²SCAN+rVV10 its three water molecules gain 1.35, 1.05 and 0.44 eV in turn, so the last is too weakly bound to stay even in moist air, and the second would probably desorb in a hot, dry reactor."]}, "run_times": ["annealing of the layer with the learned potential PET-MAD and D3(BJ), 2 runs (165 to 177 atoms): 490 to 636 s each on 16 vCPUs (AMD EPYC).", "search for the precursor's poses on the layer with the learned potential PET-MAD and D3(BJ), 2 runs (170 to 182 atoms): 759 to 1,483 s each on 16 vCPUs (AMD EPYC).", "search for the precursor's reaction in the layer with the learned potential PET-MAD and D3(BJ), 3 runs (170 to 182 atoms): 4,836 to 5,459 s each on 16 vCPUs (AMD EPYC).", "r²SCAN+rVV10 relaxation of a molecule in the DFT code, with the learned potential PET-MAD choosing the steps, 2 runs (2 to 5 atoms): 15 to 22 s each on 8 vCPUs (AMD EPYC).", "r²SCAN+rVV10 single point of a molecule in the DFT code, with a search for lower electronic states, 2 runs (2 to 5 atoms): 16 to 33 s each on 8 vCPUs (AMD EPYC).", "r²SCAN+rVV10 relaxation, with the learned potential PET-MAD choosing the steps, 19 runs (165 to 182 atoms): 39 to 282 s each on 16 vCPUs (AMD EPYC, Intel Xeon).", "anneals by molecular dynamics, and relaxations with a learned potential, and not DFT, 7 runs (170 to 182 atoms): 127 to 160 s each on one shared H100.", "r²SCAN+rVV10 single point, with a search for lower electronic states, 11 runs (165 to 182 atoms): 133 to 300 s each on 16 vCPUs (AMD EPYC, Intel Xeon).", "r²SCAN+rVV10 search for a saddle in the DFT code, with the learned potential PET-MAD choosing the steps, 4 runs (170 to 182 atoms): 153 to 233 s each on 16 vCPUs (AMD EPYC, Intel Xeon).", "rev-vdW-DF2 single point, with a search for lower electronic states, 2 runs (165 to 177 atoms): 65 to 74 s each on 16 vCPUs (AMD EPYC).", "optB88-vdW single point, with a search for lower electronic states, 2 runs (165 to 177 atoms): 77 to 84 s each on 16 vCPUs (AMD EPYC).", "HSE06-D3(BJ) single point, with a search for lower electronic states, 2 runs (165 to 177 atoms): 19 to 23 s each on one H200.", "ωB97M-V single point, with a search for lower electronic states, 2 runs (165 to 177 atoms): 47 to 50 s each on one H200.", "rev-vdW-DF2 single point of a molecule in the DFT code, with a search for lower electronic states, 2 runs (2 to 5 atoms): 15 to 16 s each on 8 vCPUs (AMD EPYC).", "optB88-vdW single point of a molecule in the DFT code, with a search for lower electronic states, 2 runs (2 to 5 atoms): 11 to 15 s each on 8 vCPUs (AMD EPYC).", "HSE06-D3(BJ) single point of a molecule in the DFT code, with a search for lower electronic states, 2 runs (2 to 5 atoms): 14 to 23 s each on 8 vCPUs (AMD EPYC).", "ωB97M-V single point of a molecule in the DFT code, with a search for lower electronic states, 2 runs (2 to 5 atoms): 35 to 38 s each on 8 vCPUs (AMD EPYC).", "rev-vdW-DF2 single points on 3 structures in the DFT code, with a search for lower electronic states (182 atoms): 266 s on 16 vCPUs (AMD EPYC).", "optB88-vdW single points on 3 structures in the DFT code, with a search for lower electronic states (182 atoms): 354 s on 16 vCPUs (AMD EPYC).", "HSE06-D3(BJ) single points on 3 structures in the DFT code, with a search for lower electronic states (182 atoms): 79 s on one H200.", "ωB97M-V single points on 3 structures in the DFT code, with a search for lower electronic states (182 atoms): 164 s on one H200.", "r²SCAN+rVV10 force constants by finite differences in the DFT code, 4 runs (165 to 182 atoms): 244 to 1,352 s each on 16 vCPUs (AMD EPYC, Intel Xeon).", "r²SCAN+rVV10 force constants by finite differences in the DFT code (5 atoms): 143 s on 8 vCPUs (AMD EPYC).", "rev-vdW-DF2 single points on 6 structures in the DFT code, with a search for lower electronic states (170 atoms): 462 s on 16 vCPUs (AMD EPYC).", "optB88-vdW single points on 6 structures in the DFT code, with a search for lower electronic states (170 atoms): 629 s on 16 vCPUs (AMD EPYC).", "HSE06-D3(BJ) single points on 6 structures in the DFT code, with a search for lower electronic states (170 atoms): 126 s on one H200.", "ωB97M-V single points on 6 structures in the DFT code, with a search for lower electronic states (170 atoms): 307 s on one H200."]}